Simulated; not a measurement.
{"property": "core-level binding energies and their shifts (XPS)", "surface": "bare RuAl(110)", "species": "MoO2Cl2 (dichlorodioxomolybdenum), after a reaction on the surface. It is split into Cl2MoO (bonded to the surface's Al and Ru) and O (bonded to the surface's Al and Ru). Within the adsorbate 1 Mo–O bond opened.", "structure_from": "r²SCAN+rVV10 in our DFT code relaxed it, after a search with a learned potential. That search was for the whole adsorbate and met this product on the way, so other products may lie lower, and the barrier to it wasn't calculated. In that functional it lies at -3.42 eV from the clean slab and the free adsorbate.", "series": ["Core levels of the products of the adsorption of compounds of Mo on bare RuAl(110), changing the ligands", "Core levels of the products of the adsorption of MoO2Cl2 on bare silicides and aluminides, changing the compound"], "slab": "The slab was cut from the bulk crystal, with 4 atomic layers. The lowest 2 are held at the bulk's places. Here its cell has 32 Ru, 32 Al, Mo, 2 O and 2 Cl in all, on 1.00 nm², which makes 1.00 of the added species per nm².", "definition": "A binding energy is the energy that takes one electron out of that atom's core shell, with the other electrons relaxed and the nuclei held, as in the main line of an X-ray photoelectron spectrum (XPS). It counts from the Fermi level. For a shift from a gas, the clean face's work function is added. A shift is this line less the other, so that a positive one is a higher binding energy. Its initial-state part is the change in the depth of the shell's Kohn–Sham level without a hole, and its final-state part is the rest, which is negative where the hole is better screened. Satellites, multiplets and vibrations are left out.", "method": "Plane-wave PAW DFT in VASP 6.6.1, in r²SCAN, RPBE and PBEsol, all on that one structure, with a cutoff of 450 eV, real-space projectors, Gaussian smearing of 0.15 eV, a Γ-centred 3×3 mesh, and the Coulomb kernel cut off across the vacuum. The PAW files are Ru, Al_GW, Mo_sv, O and Cl_GW. Each energy is the difference of two self-consistent total energies, with and without the hole (ΔSCF). The hole is spherical and has no spin, and the rest of the core is frozen. The runs have no spin. The electron goes to the Fermi level. Our own classical correction, for a charge and its mirror image with the calculated dipole, takes out the repulsion of the hole's periodic images. Charges are Bader's, from critic2, and count the hole's own. They're only a rough guide to a shift, since a hole makes its atom's basin swell, and the border between two atoms of one element moves easily. So a species' gain of Bader electrons overstates what the hole draws from the slab, most of all where its atom is bonded to the surface. A bond here is a distance within about 0.4 Å of the sum of two covalent radii.", "scale": "The calculation gives only differences, so each functional is made to match one measured line of each element, which no shift depends on: Mo 3d5/2 at 227.9 eV from the Fermi level in molybdenum (as given by the X-Ray Data Booklet); Cl 2p3/2 at 207.39 eV in HCl gas (as given by Beach, 1985); O 1s at 539.9 eV in H2O gas (as given by Ozaki et al., 2016); Ru 3d5/2 at 280 eV from the Fermi level in ruthenium (as given by the X-Ray Data Booklet); Al 2p3/2 at 72.7 eV from the Fermi level in aluminium (as given by Preobrajenski et al., 2021).", "known_errors": "Our lab check was on faces of metals, clean and with atoms or small molecules. r²SCAN missed 19 measured shifts of the substrate's own top atoms by 0.07 eV on average, or 20% of their mean size (RPBE by 0.06 eV and PBEsol by 0.06 eV), and by 0.1 at most, and had the right sign in 15 of the 15 of 0.2 eV or more. It missed 34 binding energies by 0.20 eV on average, or 0.05% (RPBE by 0.26 eV and PBEsol by 0.27 eV), and by 0.7 at most. In a change of those from one species or surface to another it missed by 0.29 eV, or 23% of the changes' mean size. That met our own marks. It had no case like this one, with such a species on this sort of substrate, so these values' errors may be larger. A transition metal's own line in a compound is less sure: r²SCAN missed 6 measured shifts of Ti, Cr, Fe and Co between gases by 0.45 eV on average, or 18% (HSE06 by 0.30 eV). The scale of Mo, Ru and Al is set in a metallic crystal, and carries over to other materials less well. On such scales r²SCAN's binding energies of gases were off from measurements by -0.1 to +0.1 eV for Sn, -1.2 to -0.3 eV for Ti, -1.1 to -0.3 eV for Cr, +0.3 to +0.4 eV for Fe and +0.2 to +0.9 eV for Co (at most 0.3%), and no other element was tested. A distance between such a line and another element's has that error too, and shifts between like compounds should be surer. On the molecules by which we chose the PAW files, r²SCAN's shifts differed on average from those of all-electron PySCF, whose whole core relaxes, by 0.17 eV for Mo (3%; 4 molecules; 0.04 eV in the final-state part alone), 0.09 eV for Cl (3%; 7 molecules; 0.03 eV in the final-state part alone), 0.03 eV for O (2%; 8 molecules; 0.05 eV in the final-state part alone), 0.34 eV for Ru (5%; 3 molecules; 0.07 eV in the final-state part alone) and 0.15 eV for Al (6%; 6 molecules; 0.09 eV in the final-state part alone). In tests on Al, Cu or Ru, a line moved by 0.02 eV on average and 0.07 at most with the holes twice as far apart, at the same coverage (6 holes, in PBEsol); by 0.01 eV on average and 0.02 at most with a finer k-mesh (6 holes, in PBEsol); by 0.04 eV on average and 0.14 at most with a cutoff of 600 eV and exact projectors (6 holes, in r²SCAN). At the top of a tall species the holes' distance moved one by 0.11 eV. No thicker slab of a metal was tested. No shift of a surface species from a free molecule was checked against measurements, and such a one also has the error of the face's vacuum level. The lines are for this coverage, and include the field of the species in the other cells. In three PBEsol tests outside metals, a quarter of the coverage moved a line by 0.14 to 0.37 eV, or 14 to 27% of the species' change to the vacuum level. A line also depends on its structure: bonds 0.02 Å shorter moved one molecule's Hf 4f by 0.22 eV.", "not_calculated": "The lines of 1 further sort of atom in or beside the species.", "substrate": {"about": "Its own lines are of a hole in a supercell of 128 atoms of the bulk crystal, at the slab's calculated lattice. The scales' crystals have lattices of their own, so even a pure metal's line can differ a little from the one that sets its scale.", "binding_energy_eV": {"Ru 3d5/2": {"r²SCAN": 278.67, "RPBE": 278.71, "PBEsol": 278.68}, "Al 2p3/2": {"r²SCAN": 71.62, "RPBE": 71.71, "PBEsol": 71.67}}, "clean_face's_work_function_eV": {"r²SCAN": 4.75, "RPBE": 4.58, "PBEsol": 4.8}, "work_function_with_the_species_in_r²SCAN_eV": 5.18}, "lines": [{"line": "Mo 3d5/2", "atom": "Mo1", "which_is": "Mo in Cl2MoO2, bonded to 2 O and 2 Cl, and to 2 Ru of the surface", "atoms_like_it_with_itself": 1, "bond_lengths_ang": {"O": [1.8, 2.21], "Cl": [2.29, 2.37], "surface Ru": [2.36, 2.75]}, "height_over_the_clean_face's_outermost_heavy_atom_ang": 2.0, "binding_energy_eV": {"r²SCAN": 229.34, "RPBE": 229.21, "PBEsol": 229.19}, "shifts": [{"from": "free MoO2Cl2's Mo bonded to 2 O and 2 Cl", "eV": {"r²SCAN": -5.52, "RPBE": -5.36, "PBEsol": -5.15}, "initial-state_part_in_r²SCAN_eV": -1.46, "final-state_part_in_r²SCAN_eV": -4.06}], "in_r²SCAN": {"bader_charge_without_and_with_the_hole_e": [1.67, 1.24], "species'_gain_of_bader_electrons_with_the_hole": 1.23, "correction_for_the_hole's_images_already_included_eV": 0.0}}, {"line": "Cl 2p3/2", "atom": "Cl2", "which_is": "Cl in Cl2MoO2, bonded to Mo, and to Ru of the surface", "atoms_like_it_with_itself": 1, "bond_lengths_ang": {"Mo": [2.37], "surface Ru": [2.42]}, "height_over_the_clean_face's_outermost_heavy_atom_ang": 2.7, "binding_energy_eV": {"r²SCAN": 198.77, "RPBE": 198.83, "PBEsol": 198.88}, "shifts": [{"from": "free MoO2Cl2's Cl bonded to Mo", "eV": {"r²SCAN": -3.03, "RPBE": -3.01, "PBEsol": -2.89}, "initial-state_part_in_r²SCAN_eV": -0.3, "final-state_part_in_r²SCAN_eV": -2.73}], "in_r²SCAN": {"bader_charge_without_and_with_the_hole_e": [-0.49, -0.01], "species'_gain_of_bader_electrons_with_the_hole": 0.69, "correction_for_the_hole's_images_already_included_eV": -0.02}}, {"line": "O 1s", "atom": "O3", "which_is": "O in Cl2MoO2, bonded to Mo, and to Al and 2 Ru of the surface", "atoms_like_it_with_itself": 1, "bond_lengths_ang": {"Mo": [2.21], "surface Al": [1.8], "surface Ru": [2.08, 2.23]}, "height_over_the_clean_face's_outermost_heavy_atom_ang": 1.2, "binding_energy_eV": {"r²SCAN": 530.07, "RPBE": 530.13, "PBEsol": 530.38}, "shifts": [{"from": "free MoO2Cl2's O bonded to Mo", "eV": {"r²SCAN": -3.57, "RPBE": -3.53, "PBEsol": -3.29}, "initial-state_part_in_r²SCAN_eV": -0.85, "final-state_part_in_r²SCAN_eV": -2.72}], "in_r²SCAN": {"bader_charge_without_and_with_the_hole_e": [-1.24, -0.83], "species'_gain_of_bader_electrons_with_the_hole": 0.68, "correction_for_the_hole's_images_already_included_eV": 0.0}}, {"line": "O 1s", "atom": "O4", "which_is": "O in Cl2MoO2, bonded to Mo, and to Al of the surface", "atoms_like_it_with_itself": 1, "bond_lengths_ang": {"Mo": [1.8], "surface Al": [1.92]}, "height_over_the_clean_face's_outermost_heavy_atom_ang": 1.8, "binding_energy_eV": {"r²SCAN": 530.18, "RPBE": 530.2, "PBEsol": 530.39}, "shifts": [{"from": "free MoO2Cl2's O bonded to Mo", "eV": {"r²SCAN": -3.46, "RPBE": -3.46, "PBEsol": -3.27}, "initial-state_part_in_r²SCAN_eV": -0.52, "final-state_part_in_r²SCAN_eV": -2.94}], "in_r²SCAN": {"bader_charge_without_and_with_the_hole_e": [-1.12, -0.77], "species'_gain_of_bader_electrons_with_the_hole": 0.81, "correction_for_the_hole's_images_already_included_eV": 0.0}}, {"line": "Cl 2p3/2", "atom": "Cl5", "which_is": "Cl in Cl2MoO2, bonded to Mo", "atoms_like_it_with_itself": 1, "bond_lengths_ang": {"Mo": [2.29]}, "height_over_the_clean_face's_outermost_heavy_atom_ang": 3.7, "binding_energy_eV": {"r²SCAN": 198.16, "RPBE": 198.22, "PBEsol": 198.24}, "shifts": [{"from": "free MoO2Cl2's Cl bonded to Mo", "eV": {"r²SCAN": -3.64, "RPBE": -3.62, "PBEsol": -3.53}, "initial-state_part_in_r²SCAN_eV": -1.27, "final-state_part_in_r²SCAN_eV": -2.37}], "in_r²SCAN": {"bader_charge_without_and_with_the_hole_e": [-0.53, 0.03], "species'_gain_of_bader_electrons_with_the_hole": 0.76, "correction_for_the_hole's_images_already_included_eV": -0.08}}, {"line": "Ru 3d5/2", "atom": "Ru6", "which_is": "surface Ru bonded to 6 Al and 4 Ru, and to O and Mo of the species", "atoms_like_it_with_itself": 1, "bond_lengths_ang": {"Al": [2.54, 2.56, 2.56, 2.58, 2.79, 2.82], "Ru": [2.81, 2.84, 2.91, 2.94], "species O": [2.08], "species Mo": [2.36]}, "height_over_the_clean_face's_outermost_heavy_atom_ang": -0.1, "binding_energy_eV": {"r²SCAN": 279.53, "RPBE": 279.51, "PBEsol": 279.47}, "shifts": [{"from": "the substrate's own line", "eV": {"r²SCAN": 0.86, "RPBE": 0.81, "PBEsol": 0.79}, "initial-state_part_in_r²SCAN_eV": 0.86, "final-state_part_in_r²SCAN_eV": 0.0}], "in_r²SCAN": {"bader_charge_without_and_with_the_hole_e": [-1.22, -1.25], "correction_for_the_hole's_images_already_included_eV": 0.0}}, {"line": "Al 2p3/2", "atom": "Al7", "which_is": "surface Al bonded to 6 Ru and 2 Al, and to O of the species", "atoms_like_it_with_itself": 1, "bond_lengths_ang": {"Ru": [2.47, 2.56, 2.56, 2.57, 2.7, 2.82], "Al": [2.86, 2.94], "species O": [1.8]}, "height_over_the_clean_face's_outermost_heavy_atom_ang": 0.0, "binding_energy_eV": {"r²SCAN": 72.06, "RPBE": 72.14, "PBEsol": 72.1}, "shifts": [{"from": "the substrate's own line", "eV": {"r²SCAN": 0.45, "RPBE": 0.43, "PBEsol": 0.43}, "initial-state_part_in_r²SCAN_eV": 0.43, "final-state_part_in_r²SCAN_eV": 0.02}], "in_r²SCAN": {"bader_charge_without_and_with_the_hole_e": [2.02, 0.95], "correction_for_the_hole's_images_already_included_eV": 0.0}}, {"line": "Ru 3d5/2", "atom": "Ru8", "which_is": "surface Ru bonded to 6 Al and 4 Ru, and to Cl and Mo of the species", "atoms_like_it_with_itself": 1, "bond_lengths_ang": {"Al": [2.57, 2.62, 2.62, 2.64, 2.72, 2.81], "Ru": [2.91, 3.11, 3.12, 3.17], "species Cl": [2.42], "species Mo": [2.75]}, "height_over_the_clean_face's_outermost_heavy_atom_ang": 0.3, "binding_energy_eV": {"r²SCAN": 279.17, "RPBE": 279.17, "PBEsol": 279.16}, "shifts": [{"from": "the substrate's own line", "eV": {"r²SCAN": 0.5, "RPBE": 0.47, "PBEsol": 0.47}, "initial-state_part_in_r²SCAN_eV": 0.57, "final-state_part_in_r²SCAN_eV": -0.07}], "in_r²SCAN": {"bader_charge_without_and_with_the_hole_e": [-1.32, -1.24], "correction_for_the_hole's_images_already_included_eV": 0.0}}, {"line": "Ru 3d5/2", "atom": "Ru9", "which_is": "surface Ru bonded to 6 Al and 4 Ru, and to O of the species", "atoms_like_it_with_itself": 1, "bond_lengths_ang": {"Al": [2.52, 2.58, 2.59, 2.62, 2.68, 2.7], "Ru": [2.84, 3.03, 3.05, 3.09], "species O": [2.23]}, "height_over_the_clean_face's_outermost_heavy_atom_ang": 0.1, "binding_energy_eV": {"r²SCAN": 278.72, "RPBE": 278.74, "PBEsol": 278.73}, "shifts": [{"from": "the substrate's own line", "eV": {"r²SCAN": 0.06, "RPBE": 0.03, "PBEsol": 0.05}, "initial-state_part_in_r²SCAN_eV": 0.23, "final-state_part_in_r²SCAN_eV": -0.17}], "in_r²SCAN": {"bader_charge_without_and_with_the_hole_e": [-1.34, -1.23], "correction_for_the_hole's_images_already_included_eV": 0.0}}], "agreement_of_the_functionals": {"shifts_whose_sign_they_agree_on": 8, "shifts_whose_sign_they_disagree_on": 0, "other_shifts_within_0.1_eV_of_zero_in_one_or_more": 1, "their_mean_span": "0.14 eV, or 6% of the shifts' mean size"}, "clean_face's_top_atoms'_binding_energies_in_r²SCAN_eV": ["Ru bonded to 6 Al and 4 Ru, 0.0 Å deep: 278.53", "Al bonded to 6 Ru and 4 Al, 0.0 Å deep: 71.71", "Al bonded to 8 Ru and 6 Al, 2.1 Å deep: 71.68", "Ru bonded to 8 Al and 6 Ru, 2.1 Å deep: 278.81"], "structure": {"about": "In Å, with z along the outward normal. The atoms with lines are numbered, and the rest of the species and the slab's nearest atoms follow.", "cell_ang": [[11.907, 0.0, 0.0], [-5.954, 8.42, 0.0], [0.0, 0.0, 20.0]], "atoms": ["Mo1 0.00 0.00 0.00", "Cl2 -2.23 -0.45 0.67", "O3 2.04 0.35 -0.77", "O4 -0.15 1.78 -0.23", "Cl5 0.94 -1.26 1.67", "Ru6 0.84 -0.73 -2.08", "Al7 2.32 1.68 -1.96", "Ru8 -2.04 -0.65 -1.73", "Ru9 3.68 -0.66 -1.90", "Al -0.72 1.58 -2.06", "Ru 3.83 3.63 -1.99", "Al 5.24 -2.64 -2.00", "Al -0.64 -2.79 -1.99", "Ru 0.83 1.47 -4.03", "Al -0.71 -0.62 -4.11", "Ru 0.76 3.70 -1.97", "Al 2.29 -2.83 -2.02", "Ru 3.79 1.49 -4.06", "Al 2.38 -0.63 -4.14", "Al 5.25 1.44 -1.98", "Al -3.65 -2.71 -1.98", "Al -3.63 1.45 -2.00", "Al 5.27 -0.62 -4.05", "Ru 0.81 -2.71 -4.07", "Al -3.63 -0.63 -4.04", "Al 2.30 3.61 -4.07", "Ru 3.80 -2.74 -4.09", "Ru 6.76 -0.62 -1.99", "Ru -2.15 -2.72 -4.06", "Ru -2.16 1.48 -4.08", "Ru 3.79 -4.79 -2.01"]}, "run_times": ["the ground state of a slab in VASP, in PBEsol and then RPBE and then r²SCAN (69 atoms): 1,245 s on 16 vCPUs (AMD EPYC).", "a core hole of a slab in VASP, in PBEsol and then RPBE and then r²SCAN, 9 runs (69 atoms): 696 to 1,458 s each on 16 vCPUs (AMD EPYC, Intel Xeon)."]}